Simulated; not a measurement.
{"formula": "BaIn2Al2", "space_group": "I4/mmm", "property": "electric field gradients and quadrupole couplings", "method": {"name": "r²SCAN", "program": "dft", "known_error": "In our tests on 74 crystals, 83 quadrupole couplings of various elements lay typically 10% from the measured ones, and within 25% four times in five, though small ones can be far off."}, "notes": ["The gradients are for atoms at rest. Vzz is the tensor's principal value of largest size. A coupling is the size of eQVzz/h, for the isotope's tabulated quadrupole moment Q (Stone, IAEA, INDC(NDS)-0833, 2021).", "Spin–orbit coupling is left out, which can move the gradients at and beside In. In our tests it moved some heavy elements' by next to nothing, and Bi's in Bi₂Se₃ by over half."], "caution": "Some of these results are doubtful; see the notes after them.", "values": {"sites": {"Ba": {"Vzz_1e21_V_per_m2": 3.31, "asymmetry": 0.0, "isotope": "137Ba", "quadrupole_coupling_size_MHz": 18.9, "highest_NQR_line_MHz": 9.43}, "In": {"Vzz_1e21_V_per_m2": -11.2, "asymmetry": 0.0, "isotope": "115In", "quadrupole_coupling_size_MHz": 210, "highest_NQR_line_MHz": 35.0}, "Al": {"Vzz_1e21_V_per_m2": -1.02, "asymmetry": 0.0, "Vzz_axis": "along c (towards a neighbouring Al)", "isotope": "27Al", "quadrupole_coupling_size_MHz": 3.6, "highest_NQR_line_MHz": 1.08}}}, "structure": {"cell": {"a": 4.815, "c": 11.496}, "sites": [["Ba", "2a", 0, 0, 0], ["In", "4d", 0, 0.5, 0.25], ["Al", "4e", 0, 0, 0.3854]], "relaxed_in": "r²SCAN", "starting_structure": "a calculated one from the Open Quantum Materials Database"}, "ground_state": {"method": "r²SCAN", "program": "dft", "energy_above_hull_meV_per_atom": 7, "magnetic_order": "none"}, "notes_on_the_results": {"notes": ["By Löwdin's projections, Al's p orbital along the axis of Vzz holds 0.75 electrons, and the two across it 0.72 each on average. These counts move charge from anions to cations, so they compare only between sites with like neighbours, and to about 0.03 electron. In our tests an imbalance of under 0.2 electron followed the gradient poorly.", "At Ba and In, a coarser mesh of k-points may change the gradient by up to a quarter, or by 0.04 × 10²¹ V/m² where it is small.", "The remaining notes are on the crystal's structure and ground state.", "Learned potentials relaxed some other structures of this formula and put them higher, and DFT didn't calculate them, so one may still be lower."]}, "run_times": {"this_property": ["r²SCAN single point with electric field gradients, 2 runs (5 atoms): 14 s (1,600 k-points) and 20 s (3,087 k-points) on 4 vCPUs (AMD EPYC).", "r²SCAN single point (5 atoms, 600 k-points): 7 s on 4 vCPUs (AMD EPYC).", "Together these used 2.7 vCPU-minutes."]}}